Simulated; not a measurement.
{"formula": "V1.5Cr0.5O3", "space_group": "C2/c", "property": "random alloy", "of": {"alloy": "(V1-xCrx)2O3", "x": 0.25}, "method": {"name": "r²SCAN+U (U = 1 eV on V and 1 eV on Cr) on a special quasirandom cell of 60 atoms, at 0 K and without the entropy of mixing; the gap is HSE06's without spin–orbit coupling, from that cell's highest filled level to its lowest empty one", "program": "The DFT code, and icet 4.0 for the arrangement", "known_error": "In our tests on 44 magnetic insulators of 3d metals, HSE06 missed the measured gap, mostly an edge of absorption, by 0.7 eV on average, and was usually too wide."}, "notes": ["The gap is that of one small arrangement, whose outermost levels may lie on a few atoms, so it can differ in a larger cell.", "r²SCAN+U can choose the wrong magnetic order for an end member, or give one to a crystal that really has none.", "The distances are means over each shared site's 6 nearest atoms.", "The formation energy is relative to V's fitted energy, Cr's fitted energy and O₂'s fitted energy."], "values": {"band_gap_eV": 2.36, "mixing_energy_meV_per_atom": 6.3, "interaction_parameter_eV_per_shared_site": 0.083, "formation_energy_eV_per_atom": -2.475, "net_spin_moment_μB_per_atom": 0.0, "mean_sizes_of_spin_moments_in_atomic_spheres_μB": {"V": 1.45, "Cr": 2.39}, "density_g_per_cm3": 4.98, "volume_Å3_per_atom": 10.03, "volume_above_vegards_law_percent": 0.0, "mean_nearest_neighbour_distances_Å": {"V–O": 2.02, "Cr–O": 2.0}}, "structure": {"cell": {"a": 8.64, "b": 5.035, "c": 5.493, "beta": 122.85}, "sites": [[{"V": 0.75, "Cr": 0.25}, "8f", 0.0966, 0.2483, 0.0474], ["O", "4e", 0, 0.0644, 0.25], ["O", "8f", 0.1529, 0.4011, 0.755]], "relaxed_in": "r²SCAN+U", "starting_structure": "one between the relaxed V2O3 and Cr2O3, both begun in the structure of V2O3, which is a measured one from the Crystallography Open Database"}, "ground_state": {"method": "r²SCAN+U", "program": "dft", "energy_above_hull_meV_per_atom": 6}, "notes_on_the_results": {"notes": ["The cell's spins were started in the antiferromagnetic order that was found for V2O3, with its ions' orbitals filled as in the end members. No other start was tried, so a lower state may exist, and a real alloy's spins may be disordered. The mixing energy is taken from each end member's own lowest state, which for Cr2O3 is antiferromagnetic.", "The structure is the supercell's average, in V2O3's symmetry, and the atoms lie up to 0.05 Å from its sites. A learned potential took the relaxation's first steps, and DFT finished it."]}, "run_times": {"this_property": ["r²SCAN+U single point, 13 runs: from 5 s (10 atoms, 320 k-points, light settings) to 16 s (10 atoms, 108 k-points, spin-polarised) on 4 vCPUs, summing to 2.4 min.", "r²SCAN+U single point, 12 runs (spin-polarised): from 6 s (20 atoms, 200 k-points, light settings) to 26 s (20 atoms, 160 k-points, light settings) on 16 vCPUs, summing to 2.5 min.", "r²SCAN+U search for the lowest filling of the orbitals, 3 runs (spin-polarised, light settings): from 11 s (20 atoms, 18 k-points) to 63 s (10 atoms, 3×3×3 k-mesh) on 4 vCPUs, summing to 97 s.", "r²SCAN+U relaxation (10 atoms, 432 k-points, spin-polarised, 5 steps): 16 s on 4 vCPUs (Intel Xeon 6975P-C).", "r²SCAN+U relaxation, 4 runs (spin-polarised): from 18 s (20 atoms, 90 k-points, 10 steps) to 31 s (20 atoms, 90 k-points, 12 steps) on 16 vCPUs (AMD EPYC), summing to 98 s.", "r²SCAN+U single point with band energies, 5 runs (20 atoms, 200 k-points, spin-polarised): from 7 s (bands at 8 k-points) to 27 s (bands at 198 k-points) on 16 vCPUs (AMD EPYC), summing to 78 s.", "The learned potential PET-OMat, first guess at the structure, which DFT may not use (20 atoms): 7 s on 4 vCPUs (AMD EPYC).", "r²SCAN+U single point, 15 runs: from 14 s (20 atoms, 60 k-points, light settings) to 42 s (20 atoms, 60 k-points, spin-polarised, light settings) on 4 vCPUs (Intel Xeon), summing to 6.8 min.", "r²SCAN+U single point, 24 runs (spin-polarised): from 8 s (20 atoms, 72 k-points, light settings) to 5.2 min (60 atoms, 75 k-points) on 16 vCPUs (Intel Xeon), summing to 12 min.", "r²SCAN+U relaxation, 7 runs (spin-polarised): from 10 s (20 atoms, 60 k-points, 6 steps) to 12 min (60 atoms, 36 k-points, 8 steps) on 16 vCPUs (Intel Xeon), summing to 14 min.", "r²SCAN+U single point with band energies, 4 runs (spin-polarised): from 17 s (10 atoms, 432 k-points, bands at 92 k-points) to 14 min (60 atoms, 75 k-points, bands at 158 k-points) on 16 vCPUs (Intel Xeon), summing to 34 min.", "r²SCAN+U single point with band energies (10 atoms, 432 k-points, bands at 40 k-points, spin-polarised): 25 s on 4 vCPUs (Intel Xeon).", "The learned potential PET-OMat, relaxations of the shaken end members, with the choice of their supercell (60 atoms): 24 s on 4 vCPUs (AMD EPYC).", "icet and the learned potential PET-OMat, search for a special quasirandom structure, and its relaxation to start DFT from (60 atoms): 28 s on 4 vCPUs (AMD EPYC).", "HSE06 single point with band energies (60 atoms, 12 k-points, bands at 5 k-points, spin-polarised): 5.9 min on 32 vCPUs (Intel Xeon).", "Together these used 21 vCPU-hours.", "Its runs, timed or not, include those on its pure end members."]}}